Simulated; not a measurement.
{"formula": "HfCuAl", "space_group": "Imma", "property": "orbital make-up of the electronic states", "method": {"name": "r²SCAN, with Löwdin's projections of the states", "program": "our DFT code", "known_error": "In our tests on 61 crystals, our DFT code and VASP agreed within 0.05 eV on a centre and 1 point on a share nine times in ten, but another choice of orbitals often changes a share by 10 to 60% of itself, and typically moves a centre by 0.1 eV, or by 0.3 for an early metal's d and 0.7 for a metal's p."}, "notes": ["Our DFT code projects the states on free atoms' orbitals, made orthogonal by Löwdin's method, and our own script averages over energy, so counts and shares are approximate.", "A shell's centre is the mean energy of the middle 80% of its filled states, over all its element's atoms, and its marks are the means around their 10% and 90% points. Its count includes its share of the bonds, so a formally empty shell has one too.", "Energies are from the Fermi level, and states are counted down to −12 eV, or −17 for Hf 5d and Al 3p. A shell may have gaps between its marks, so its centre is a mean and needn't be a level. Weight in a distant band can pull a mark far out, and the centre too.", "Densities of states are of both spins, and are converged to about 5%, except beside narrow peaks and in dips. Those at the Fermi level are averaged over about 0.1 eV, so beside a steep edge they take in its tail.", "The rest of the states lies in shells that aren't named, such as most elements' outer s, or in no orbital, as between the atoms. Most metals' empty p shells aren't projected on, so their neighbours' counts and shares take in part of that weight.", "These states are calculated without spin–orbit coupling, which would split Hf 5d.", "The remaining notes are on the crystal's structure and ground state.", "r²SCAN can give a metal moments that are too large, or that the real one lacks, and can choose the wrong order."], "values": {"filled_shells": {"Hf 5d": {"electrons_per_atom": 3.2, "centre_eV": -1.92, "lower_mark_eV": -5.3, "upper_mark_eV": -0.3}, "Cu 3d": {"electrons_per_atom": 9.7, "centre_eV": -3.52, "lower_mark_eV": -4.4, "upper_mark_eV": -2.4}, "Al 3p": {"electrons_per_atom": 2.6, "centre_eV": -3.39, "lower_mark_eV": -6.9, "upper_mark_eV": -0.8}}, "states_at_the_fermi_level_per_eV_per_atom": 0.55, "mean_states_per_eV_per_atom_in_ranges_from_the_fermi_level": {"−1.5 to 0 eV": 0.65, "−0.3 to 0 eV": 0.53, "0 to 0.3 eV": 0.6, "0 to 1.5 eV": 0.46}, "shares_at_the_fermi_level_percent": {"Hf 5d": 58, "Al 3p": 18, "Cu 3d": 9, "the rest": 15}, "states_at_the_fermi_level_per_eV_per_atom_of_its_element": {"Hf 5d": 0.96, "Cu 3d": 0.15, "Al 3p": 0.29}}, "structure": {"cell": {"a": 5.102, "b": 5.198, "c": 7.147}, "sites": [["Hf", "4e", 0, 0.25, 0.625], ["Cu", "4c", 0.25, 0.25, 0.25], ["Al", "4a", 0, 0, 0]], "relaxed_in": "r²SCAN", "starting_structure": "a guess, made by putting other elements into another crystal's structure, and relaxing or resizing it with learned potentials"}, "ground_state": {"method": "r²SCAN", "program": "our DFT code", "energy_above_hull_meV_per_atom": 38, "magnetic_order": "ferromagnetic"}, "notes_on_the_results": {"notes": ["Within 1.5 eV of the Fermi level the density of states, per eV and atom and averaged over about 0.1 eV, is highest (0.81) at −0.50 eV. Within 1.5 eV of the Fermi level it is lowest (0.27) at +1.15 eV.", "The remaining notes are on the crystal's structure and ground state.", "The crystal lies 38 meV per atom above another structure of this formula, one from Alexandria in space group P-62m."]}, "run_times": {"this_property": ["Our DFT code, r²SCAN single point with density of states (6 atoms, 9×9×9 k-mesh, 16×16×16 k-mesh for the density of states, spin-polarised): 58 s on 16 vCPUs (AMD EPYC)."]}}